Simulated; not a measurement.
{"formula": "Mg5Ag4Au", "space_group": "P4/mmm", "property": "electric field gradients and quadrupole couplings", "method": {"name": "r²SCAN", "program": "dft", "known_error": "These runs use's own PAW data, which differ from the ground state's."}, "notes": ["The gradients are for atoms at rest. Vzz is the tensor's principal value of largest size. A coupling is the size of eQVzz/h, for the isotope's tabulated quadrupole moment Q (Stone, IAEA, INDC(NDS)-0833, 2021). A site's number counts its element's sites in the structure's order.", "Spin–orbit coupling is left out, which can move the gradients at and beside Au. In our tests it moved some heavy elements' by next to nothing, and Bi's in Bi₂Se₃ by over half."], "caution": "Some of these results are doubtful; see the notes after them.", "values": {"sites": {"Mg1": {"Vzz_1e21_V_per_m2": 0.01}, "Mg2": {"Vzz_1e21_V_per_m2": -0.02}, "Mg3": {"Vzz_1e21_V_per_m2": 0.0}, "Ag1": {"Vzz_1e21_V_per_m2": null}, "Ag2": {"Vzz_1e21_V_per_m2": null}, "Au": {"Vzz_1e21_V_per_m2": -3.03, "asymmetry": 0.0, "Vzz_axis": "along c", "isotope": "197Au", "quadrupole_coupling_size_MHz": 40.1, "highest_NQR_line_MHz": 20.0}}}, "structure": {"cell": {"a": 3.305, "c": 16.387}, "sites": [["Mg", "1a", 0, 0, 0], ["Mg", "2g", 0, 0, 0.2015], ["Mg", "2g", 0, 0, 0.4038], ["Ag", "2h", 0.5, 0.5, 0.1008], ["Ag", "2h", 0.5, 0.5, 0.3015], ["Au", "1d", 0.5, 0.5, 0.5]], "relaxed_in": "r²SCAN", "starting_structure": "a calculated one from the Alexandria database"}, "ground_state": {"method": "r²SCAN", "program": "dft", "energy_above_hull_meV_per_atom": 6, "magnetic_order": "none"}, "notes_on_the_results": {"notes": ["In 10²¹ V/m², Vzz comes out as +0.06 (asymmetry 0.00) at Ag1 and −0.03 (asymmetry 0.00) at Ag2. That isn't given as a value, since it changes much with the k-points.", "At Au, a coarser mesh of k-points changes the gradient by 12%.", "By Löwdin's projections in the DFT code, Au's d orbitals hold 9.83 electrons, and dxy + dx²−y² − (dxz + dyz)/2 − dz² is 0.00, with z along the axis of Vzz. These counts move charge from anions to cations, so they compare only between sites with like neighbours, and to about 0.03 electron. A positive imbalance makes Vzz more positive, but uneven p orbitals, which aren't counted, often outweigh it.", "At Mg3, Vzz is under 0.005 in size, and is counted as zero.", "The gradient at Au is less sure than the known error says. Those of linear gold(I) were 11 to 38% too small, and those of square-planar gold(III) up to 1.9 mm/s off, most of all where the measured one is near zero.", "At Mg1 and Mg2, a coarser mesh of k-points may change the gradient by up to a quarter, or by 0.04 × 10²¹ V/m² where it is small.", "At Mg1 the asymmetry comes out as 0.00, and 25Mg's coupling and highest NQR line as 0.05 and 0.015 MHz. Only Vzz is given as a value, and it shows only that the gradient is near zero, since in a metal so small a one may be mostly the k-mesh's noise.", "At Mg2 the asymmetry comes out as 0.00, and 25Mg's coupling and highest NQR line as 0.074 and 0.022 MHz. Only Vzz is given as a value, and it shows only that the gradient is near zero, since in a metal so small a one may be mostly the k-mesh's noise."]}, "run_times": {"this_property": ["r²SCAN single point with electric field gradients (10 atoms, 2,352 k-points): 4.5 min on 4 vCPUs (Intel Xeon).", "r²SCAN single point with electric field gradients on a coarser k-mesh as a check (10 atoms, 1,024 k-points): 83 s on 4 vCPUs (Intel Xeon).", "r²SCAN single point (10 atoms, 484 k-points): 20 s on 4 vCPUs (AMD EPYC).", "Together these used 25 vCPU-minutes."]}}